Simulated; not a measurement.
{"subject": "Diffusion of one Y adatom on monolayer 1T-PtSe₂", "series": ["Adatoms on monolayer 1T-PtSe₂, in which the adatom changes", "Y adatoms on free-standing monolayers, in which the monolayer changes"], "substrate": "The cell has Pt₁₆Se₃₂ and one adatom, in 14.74 × 14.74 Å at 60°, and is 18.2 Å high. The sheet is free-standing, with no atom held, and its unstrained r²SCAN+rVV10 lattice constant is 3.684 Å. The clean slab was relaxed in each semilocal method, also from one random shake, which found nothing lower by over 0.02 eV.", "method": {"r²SCAN+rVV10": "Plane-wave PAW in the DFT code, with a cutoff of 570 eV (the middle of a smooth one), 2 × 2 k-points centred on Γ, Gaussian smearing of 0.01 eV extrapolated to zero, and a dipole correction. Spin is collinear, with a free moment. Each site and saddle is converged to 0.03 eV/Å on DFT's own forces, and each saddle's DFT curvature along its path is negative or nearly zero, unless a doubt says otherwise. Forces had an SCF tolerance of 1e-6 eV an atom, which is looser than the default. Each energy had the default, and the program's search for lower electronic states.", "rev-vdW-DF2": "Converged in the same way at its own lattice constant (+0.9%), with a cutoff of 420 eV. Its points began at r²SCAN+rVV10's, and it had no search of its own for other sites or paths.", "PBEsol": "Converged in the same way at its own lattice constant (+0.4%), with a cutoff of 420 eV. r²SCAN+rVV10's points didn't give its barriers, so it had a search of its own, from those paths.", "HSE06+D3(BJ)": "Single points on r²SCAN+rVV10's structures, at 420 eV, with the search for lower electronic states. D3 has its published weights, under which its coefficients can jump along a path, so the barriers are HSE06's without it. Only each route's highest saddle was repeated.", "search": "The learned potential PET-MAD-S v1.6.0 and then PET-OMat-S v1.0.0, corrected to this case's 58 r²SCAN+rVV10 points, proposed the structures. From 8 unlike places it found 4 sites and traced 24 paths between sites. Exchange with the surface's atoms isn't covered. Every energy here is DFT's, but which sites a saddle joins, and the stability of each point in other directions, rest on that corrected potential.", "left_out": "The energies have no zero-point or thermal part, and no spin–orbit coupling. The cell is neutral, and the surface has no defects but those named."}, "known_errors": ["Against 87 measured barriers on flat faces, mostly of metals, r²SCAN+rVV10's median error is 26% (0.08 eV), more often too high than too low, which misses our mark of 20%. Between cases that share an adatom or a substrate and differ by over 0.1 eV, it has the right order in 169 of 186 pairs, with a mean error of 47% of the mean difference. The measurements have errors too, and those of different laboratories sometimes differ severalfold. Only 9 of them aren't on metals (Ge(001), Si(001), TiO2(110), graphene), and there the median error is 31% (0.09 eV), or 26% in PBEsol.", "Against 26 measured adsorption energies of metal atoms, nearly all on metals, r²SCAN+rVV10's median error is 26% (0.53 eV; always guessing the measured median gives 15%), and it binds too strongly in 21. That misses our mark of 10%.", "A harder search from other starts, begun on another potential, was made for 10 random cases of this sort. It changed 1 of 8 barriers by over 0.03 eV (+0.03 eV), and 1 more had a value in only one of the searches. Rearranged structures are only met by chance, and it met one over 0.1 eV below the usual search's lowest in none of those cases. In one its lowest site was 0.4 eV (15%) higher.", "In 5 random cases on sheets, a wider cell changed barriers by a mean of 0.01 eV (2% of their mean size) and at most 0.02 eV, and adsorption energies by a mean of 0.03 eV (1% of their mean size) and at most 0.08 eV. In 1 case the larger cell gave no barrier."], "meanings": "An adsorption energy is from the clean slab and the free atom, and is negative where the atom binds. A barrier for hopping is the highest saddle on the lowest route that was found from the adatom's lowest site to a copy of it, less that site's energy. A structure counts as rearranged, and not as a site, if an atom of the slab has left its place, or if the adatom lies over 2 Å below where it would touch the slab from above (by covalent radii).", "doubts": ["Some of these results are doubtful; see the notes after them."], "energies_eV": {"barrier for hopping, in the easiest direction": {"r²SCAN+rVV10": 0.491, "rev-vdW-DF2": 0.46, "PBEsol": 0.525, "HSE06": 0.599}, "adsorption energy": {"r²SCAN+rVV10": -4.589, "rev-vdW-DF2": -4.441, "PBEsol": -4.741, "HSE06+D3(BJ)": -4.923}, "adsorption energy in the rearranged structure": {"r²SCAN+rVV10": -6.068}}, "agreement_between_methods": ["The barrier for hopping spans 0.139 eV among these 4 methods, or 27% of their mean size.", "The adsorption energy spans 0.482 eV among these 4 methods, or 10% of their mean size.", "They agree on the sign of each energy that more than one of them gives."], "routes_in_r²SCAN+rVV10": {"barrier for hopping, in the easiest direction": "Routes of this height span the whole plane. On the corrected potential one of them has 5 moves, of 0.4, 0.7, 1.2, 1.2 and 0.7 Å, and advances by (-1.8, -3.2) Å."}, "sites_and_saddles_in_r²SCAN+rVV10": {"lowest site": {"nearest_neighbours_A": "1 Se at 2.65, 1 Se at 2.67, 1 Se at 2.72, 1 Pt at 2.79, 1 Pt at 2.92, 1 Se at 2.98, 1 Pt at 3.05", "height_over_the_clean_slab's_outermost_atom_A": 0.72, "most_displaced_atom_of_the_slab": "Se, by 1.12 Å, with its neighbours 1 Pt at 2.51, 1 Pt at 2.58, 1 Y at 2.67 Å", "adatom's_Bader_charge_e": 1.83, "adatom's_Hirshfeld_moment_muB": 0.02, "cell's_moment_muB": 1.0, "highest_filled_and_lowest_empty_level_at_the_sampled_k_points_from_the_vacuum_eV": {"r²SCAN+rVV10": [-4.67, -4.41], "HSE06+D3(BJ)": [-4.92, -4.2]}, "atoms_around_the_adatom_A": "Y 0.00 0.00 0.00; Se 2.06 -1.47 -0.79; Se -0.83 2.54 -0.05; Se -2.53 -0.99 -0.13; Pt 1.83 0.79 -1.95; Pt -2.17 1.03 -1.66; Se -0.24 -0.09 -2.97; Pt -0.03 -2.35 -1.95; Se 3.67 1.87 -0.76"}, "saddle of the hop": {"energy_over_the_lowest_site_eV": 0.491, "nearest_neighbours_A": "1 Pt at 2.61, 1 Se at 2.62, 1 Se at 2.73, 1 Se at 2.89", "height_over_the_clean_slab's_outermost_atom_A": 1.16, "most_displaced_atom_of_the_slab": "Se, by 1.11 Å, with its neighbours 1 Pt at 2.53, 1 Pt at 2.57, 1 Y at 2.62 Å", "adatom's_Bader_charge_e": 1.77, "adatom's_Hirshfeld_moment_muB": 0.12, "cell's_moment_muB": 1.0, "highest_filled_and_lowest_empty_level_at_the_sampled_k_points_from_the_vacuum_eV": {"r²SCAN+rVV10": [-4.02, -3.89], "HSE06+D3(BJ)": [-4.17, -3.66]}, "adatom's_rough_share_of_the_motion_along_the_path": 0.3, "atoms_around_the_adatom_A": "Y 0.00 0.00 0.00; Pt 0.68 -0.11 -2.52; Se -2.02 1.58 -0.53; Se 0.72 -2.33 -1.24; Se 2.48 0.98 -1.11; Se -2.86 -2.05 -0.91; Pt -3.15 0.05 -2.25; Se -1.30 -0.97 -3.64; Se 0.46 2.06 -3.61"}, "rearranged structure": {"energy_over_the_lowest_site_eV": -1.479, "place": "beneath the surface", "nearest_neighbours_A": "1 Pt at 2.60, 2 Se at 2.72, 1 Se at 2.74", "height_over_the_clean_slab's_outermost_atom_A": -0.58, "most_displaced_atom_of_the_slab": "Pt, by 1.85 Å, with its neighbours 2 Se at 2.40, 1 Se at 2.51, 1 Y at 2.60 Å", "adatom's_Bader_charge_e": 1.9, "adatom's_Hirshfeld_moment_muB": 0.01, "cell's_moment_muB": 1.0, "highest_filled_and_lowest_empty_level_at_the_sampled_k_points_from_the_vacuum_eV": {"r²SCAN+rVV10": [-5.29, -4.93]}, "atoms_around_the_adatom_A": "Y 0.00 0.00 0.00; Pt -0.30 0.18 -2.58; Se -0.12 -2.54 0.97; Se 2.14 1.37 0.97; Se -2.26 1.31 0.86; Se 1.84 -1.06 -2.15; Se -2.19 -1.27 -2.29; Se 0.01 2.54 -2.29; Pt 1.73 -3.14 -0.67; Pt 3.59 0.08 -0.67; Pt -1.95 -3.20 -0.67; Pt 1.80 3.29 -0.67; Pt -3.77 0.03 -0.73; Pt -1.90 3.25 -0.73; Se 3.60 -2.07 0.62"}}, "in_the_other_searches": {"PBEsol": {"lowest site": {"nearest_neighbours_A": "1 Se at 2.65, 2 Se at 2.70, 1 Se at 2.89, 1 Pt at 2.89, 2 Pt at 2.90", "size_of_the_adatom's_moment_muB": 0.0}, "saddle of the easiest hop": {"nearest_neighbours_A": "1 Se at 2.60, 1 Pt at 2.60, 1 Se at 2.72", "size_of_the_adatom's_moment_muB": 0.0}}}, "clean_surface": {"band_edges_on_a_Γ_centred_3x3_mesh_from_the_vacuum_eV": {"r²SCAN+rVV10": [-5.95, -4.36], "HSE06+D3(BJ)": [-6.08, -4.12]}, "the_same_at_the_k_points_of_the_adatom's_runs,_which_can_miss_the_edges": {"r²SCAN+rVV10": [-5.95, -4.35], "HSE06+D3(BJ)": [-6.08, -4.12]}}, "free_atom": {"moment_muB": {"r²SCAN+rVV10": 1.0, "rev-vdW-DF2": 1.0, "PBEsol": 1.0, "HSE06+D3(BJ)": 1.0}}, "notes_on_the_results": {"doubts": ["The search met a structure in which the atom has gone beneath the surface, or displaced or reacted with its atoms, and which is 1.48 eV lower in r²SCAN+rVV10 and 1.23 eV lower in PBEsol. So any barriers are those of a metastable adatom, and the barrier to that structure, which wasn't calculated, may be lower.", "In r²SCAN+rVV10 and PBEsol a path between sites that is lower than the hop leads down into a rearranged structure, on the corrected potential. It wasn't counted as a hop, so the atom may well sink or react before it hops, and no rates are given."]}, "run_times": ["r²SCAN+rVV10 scan of a sheet's lattice constant in the DFT code (3 atoms): 21 s on 8 vCPUs (AMD EPYC).", "r²SCAN+rVV10 relaxation of a clean slab (48 atoms): 189 s on 16 vCPUs (AMD EPYC).", "search for sites and paths on the learned potential PET-MAD-S v1.6.0 (49 atoms): 57 s on 8 vCPUs (Intel Xeon).", "r²SCAN+rVV10 single points that steer the search in the DFT code, 11 runs (49 atoms): 10 to 22 s each on one H100.", "search for sites and paths on the learned potential PET-OMat-S v1.0.0, corrected to the DFT points so far, 4 runs (49 atoms): 868 to 5,161 s each on 8 vCPUs (AMD EPYC, Intel Xeon).", "r²SCAN+rVV10 points that settle a minimum, and its search for lower states, in the DFT code, 3 runs (49 atoms): 40 to 50 s each on one H100.", "r²SCAN+rVV10 points that settle a saddle, and its search for lower states, in the DFT code, 4 runs (49 atoms): 50 to 70 s each on one H100.", "search for sites and paths on the learned potential PET-OMat-S v1.0.0, corrected to the DFT points so far, 3 runs (49 atoms): 1,553 to 7,285 s each on 16 vCPUs (AMD EPYC, Intel Xeon).", "r²SCAN+rVV10 single point of a clean slab, with the search for lower states, in the DFT code (48 atoms): 529 s on 16 vCPUs (Intel Xeon).", "r²SCAN+rVV10 states of a free atom in the DFT code (1 atoms): 90 s on 8 vCPUs (AMD EPYC).", "r²SCAN+rVV10 single point of a clean slab, for its band edges, in the DFT code (48 atoms): 19 s on 32 vCPUs (Intel Xeon).", "rev-vdW-DF2 scan of a sheet's lattice constant in the DFT code (3 atoms): 20 s on 8 vCPUs (AMD EPYC).", "rev-vdW-DF2 relaxation of a clean slab, 2 runs (48 atoms): 35 to 145 s each on 16 vCPUs (Intel Xeon, Intel Xeon Platinum 8488C).", "rev-vdW-DF2 single point of a clean slab, with the search for lower states, in the DFT code (48 atoms): 95 s on 16 vCPUs (Intel Xeon).", "rev-vdW-DF2 states of a free atom in the DFT code (1 atoms): 65 s on 8 vCPUs (Intel Xeon).", "rev-vdW-DF2 points that settle a saddle, and its search for lower states, in the DFT code (49 atoms): 61 s on one H100.", "rev-vdW-DF2 points that settle a minimum, and its search for lower states, in the DFT code (49 atoms): 40 s on one H100.", "PBEsol scan of a sheet's lattice constant in the DFT code (3 atoms): 13 s on 8 vCPUs (AMD EPYC).", "PBEsol relaxation of a clean slab, 2 runs (48 atoms): 21 to 378 s each on 16 vCPUs (AMD EPYC, Intel Xeon).", "PBEsol single point of a clean slab, with the search for lower states, in the DFT code (48 atoms): 104 s on 16 vCPUs (Intel Xeon).", "PBEsol states of a free atom in the DFT code (1 atoms): 35 s on 8 vCPUs (Intel Xeon).", "PBEsol points that settle a saddle, and its search for lower states, in the DFT code, 2 runs (49 atoms): 39 to 71 s each on one H100.", "PBEsol points that settle a minimum, and its search for lower states, in the DFT code, 3 runs (49 atoms): 31 to 49 s each on one H100.", "PBEsol single points that steer the search in the DFT code, 7 runs (49 atoms): 11 to 24 s each on one H100.", "HSE06+D3(BJ) single point of a clean slab, with the search for lower states, in the DFT code (48 atoms): 36 s on one H100.", "HSE06+D3(BJ) states of a free atom in the DFT code (1 atoms): 163 s on 8 vCPUs (Intel Xeon).", "HSE06+D3(BJ) single point of a clean slab, for its band edges, in the DFT code (48 atoms): 9 s on one H100.", "HSE06+D3(BJ) single points, with the search for lower states, in the DFT code (49 atoms): 96 s on one H100."]}